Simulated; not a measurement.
{"title": "As₄(g) → As₄*, on GaP(110)", "sort": "adsorption of a growth species", "process": "epitaxy on GaP from the vapour, or its doping, pretreatment or contamination", "equation": "As₄(g) → As₄*", "surface": "GaP(110): unreconstructed, and the face of cleavage rather than the usual one of growth. It is clean. In the equation, * marks a group on the surface.", "molecules": ["tetraarsenic"], "series": [{"series": "adsorption of a growth species, as the reaction changes (crystal: GaP; face: (110); cover: none)", "what_changes": "the reaction", "here": "As₄(g) → As₄*"}, {"series": "adsorption of a growth species, as the crystal changes (reaction: As₄(g) → As₄*; face: (110); cover: none)", "what_changes": "the crystal", "here": "GaP"}, {"series": "adsorption of a growth species, as the face changes (reaction: As₄(g) → As₄*; crystal: GaP; cover: none)", "what_changes": "the face", "here": "(110)"}], "method": {"slab": "The slab has 5 atomic layers, and was built at the bulk's r²SCAN+rVV10 lattice constants. Its lowest layer is held, as is the underside's ending of H. The top's reconstruction and cover were chosen, and weren't tested against others. For this record DFT relaxed all but the 24 held atoms of the slab's 72 (Ga₃₀P₃₀H₁₂), in a periodic cell of 11.53 by 10.87 Å at 90° (1.25 nm²) that is 25 Å high. Any DFT that went into making the slab beforehand, as for its lattice constants, was done in our DFT code, another plane-wave PAW code.", "dft": "Plane-wave PAW DFT in VASP 6.6.1, with a cutoff of 500 eV, a 2×2 mesh of k-points shifted from Γ by 0.5 and 0.5 of a step, Gaussian smearing of 0.02 eV and a dipole correction. Each gas is one molecule in a box, at the same cutoff. The PAW datasets are VASP's As_d, Ga_d, H_GW and P_h, whose projectors are applied in real space on slabs. Structures were converged on r²SCAN+rVV10's own forces, to 0.03 eV/Å unless a doubt says otherwise, by our optimiser, in which a learned potential only chooses the next point. Each energy is then a single point from a fresh start, with its total moment held at a whole number. Where a closed shell on a slab had orbitals that polarise easily, or a narrow gap, a start with opposed moments was tried too, and a triplet if that won, if the gap was narrow or, in r²SCAN+rVV10, if one atom had filled and empty levels close together. A molecule with a small gap was tried at other total moments. Other methods began from r²SCAN+rVV10's moments, and on a slab kept an open shell's total. The lowest state is given, and that search can miss a lower one. The values in HSE06-D3(BJ), rev-vdW-DF2 and RPBE are such single points on r²SCAN+rVV10's structures, and not those methods' own minima or saddles. RPBE has no dispersion term, so can put a state that dispersion binds, as it does a large adsorbed molecule, far too high. Short launches in RPBE start each run, seed its spins, and print the charges of r²SCAN+rVV10's orbitals, which they then hold still. Their energies and forces, of which VASP can warn, aren't used.", "search": "Where a state's sites or forms were searched, that was done with the potential PET-MAD (PET-MAD-S 1.6, learned from r²SCAN without spin), with D3(BJ) added. DFT relaxed the lowest few, and its lowest is given, passing over any that were seen to have split or swapped atoms. A lower form may exist."}, "known_errors": ["This sort of step hasn't been checked against measurements. Where 17 of our saddles' energies from the gas were set against experiments, mostly for small molecules on silicon and metals, r²SCAN+rVV10 was off by 0.38 eV on average (70% of their mean size), and too low in 16. On the same structures the error was 0.30 eV (55%) in rev-vdW-DF2, 0.28 eV (51%) in RPBE. These checks, and any counts of repeated searches, are from calculations in our DFT code, another code. On our DFT code's structures for 81 cases, VASP's barriers and energies differed from that code's by a mean 0.016 eV in r²SCAN+rVV10 (1.4% of their mean size), by 0.009 eV or less in HSE06-D3(BJ) and RPBE (under 1%), and by 0.031 eV in rev-vdW-DF2 (3%). In the 38 quickest of 64 cases that were repeated whole, r²SCAN+rVV10's values differed by a median 0.013 eV (1%). But three of those searches ended with another path or site, and had values up to fourfold, or 1.5 eV, apart.", "In our DFT code, a finer k-mesh moved barriers and reaction energies by under 0.01 eV on average (under 1%), and by 0.17 eV at most.", "Energies are electronic ones, extrapolated to no smearing, with no zero-point, thermal or entropy terms and no spin–orbit coupling. They hold for this slab and coverage, and the slab's size wasn't varied for this case."], "values": [{"quantity": "adsorption energy", "definition": "The energy with the molecule in the lowest place that was found, less that of the surface and the molecule apart, so it's negative where it binds. No path from the gas was calculated.", "eV": {"r²SCAN+rVV10": -0.74, "HSE06-D3(BJ)": -1.14, "rev-vdW-DF2": -0.7, "RPBE": 0.19}, "agreement": "The slab's 3 methods with dispersion agree on the sign, and span 0.44 eV, or 59% of r²SCAN+rVV10's value. RPBE, without dispersion, has the opposite sign to r²SCAN+rVV10."}], "notes": ["HSE06-D3(BJ)'s exact exchange is on VASP's coarser grid (PRECFOCK = Fast). "], "states": {"about": "All of these are r²SCAN+rVV10's, unless a key names another method. An atom's number is its place in the cell, and a bonded neighbour is any atom within about 1.3 times the sum of the covalent radii, which at a saddle can be a mere contact. A slab's gap and edges are those of the whole thin slab at its k-points, surface states and underside included, so they aren't the material's own. Those points omit Γ, so they can overstate even the slab's gap, and serve only to compare states. Where a molecule has no bound empty level, its LUMO is a state of its box. The dipole is the whole cell's, and is positive where its positive end is on top. Bader's charges are left out where their basins were doubtful, and on a slab with covalent bonds between like atoms, where their signs can mislead. Hirshfeld's are on another scale, and are usually several times smaller. ", "each": [{"state": "the surface", "formula": "Ga₃₀P₃₀H₁₂", "forms_relaxed_by_dft": 1, "gap_eV": {"r²SCAN+rVV10": 1.88, "HSE06-D3(BJ)": 2.34}, "band_edges_from_the_vacuum_eV": {"r²SCAN+rVV10": {"highest_filled": -5.79, "lowest_empty": -3.92}, "HSE06-D3(BJ)": {"highest_filled": -6.03, "lowest_empty": -3.69}}, "dipole_e_Å": -0.24}, {"state": "As₄ in the gas", "formula": "As₄", "bonded_neighbours_Å": {"As1": "As3 2.42, As2 2.43, As4 2.43", "As2": "As4 2.42, As1 2.43, As3 2.43"}, "hirshfeld_charges_e": {"As1": 0.0, "As2": 0.0}, "homo_lumo_gap_eV": {"r²SCAN+rVV10": 4.6, "HSE06-D3(BJ)": 5.15}}, {"state": "As₄ on the surface", "formula": "Ga₃₀As₄P₃₀H₁₂", "forms_relaxed_by_dft": 3, "bonded_neighbours_Å": {"As73": "As76 2.42, As75 2.43, As74 2.48, Ga6 3.05", "As74": "As76 2.41, As75 2.43, As73 2.48, Ga6 3.05"}, "hirshfeld_charges_e": {"As73": 0.05, "As74": 0.05}, "gap_eV": {"r²SCAN+rVV10": 1.89, "HSE06-D3(BJ)": 2.36}, "band_edges_from_the_vacuum_eV": {"r²SCAN+rVV10": {"highest_filled": -5.38, "lowest_empty": -3.5}, "HSE06-D3(BJ)": {"highest_filled": -5.63, "lowest_empty": -3.28}}, "dipole_e_Å": 0.04, "positions_Å": "Ga6 9.61 2.39 14.74; As73 8.37 3.84 17.13; As74 10.85 3.83 17.13; As75 9.61 2.75 18.92; As76 9.62 5.20 18.69"}]}, "run_times": ["relaxations with the learned potential PET-MAD and D3(BJ) (76 atoms): 136 s on 8 vCPUs (AMD EPYC).", "r²SCAN+rVV10 relaxation in VASP, with the learned potential PET-MAD choosing the steps, 4 runs (72 to 76 atoms): 787 to 3,610 s each on 32 vCPUs (AMD EPYC, Intel Xeon).", "r²SCAN+rVV10 single point in VASP, after a rough start in RPBE, 4 runs (72 to 76 atoms): 441 to 1,763 s each on 32 vCPUs (AMD EPYC, Intel Xeon).", "rev-vdW-DF2 single point in VASP, after a rough start in RPBE, 2 runs (72 to 76 atoms): 280 to 780 s each on 32 vCPUs (AMD EPYC).", "RPBE single point in VASP, after a rough start in RPBE, 2 runs (72 to 76 atoms): 159 to 655 s each on 32 vCPUs (AMD EPYC).", "HSE06-D3(BJ) single point in VASP, after a rough start in RPBE, 2 runs (72 to 76 atoms): 1,335 to 9,808 s each on 32 vCPUs (AMD EPYC).", "r²SCAN+rVV10 relaxation of a molecule in VASP, with the learned potential PET-MAD choosing the steps (4 atoms): 1,294 s on 8 vCPUs (Intel Xeon).", "r²SCAN+rVV10 single point of a molecule in VASP, after a rough start in RPBE (4 atoms): 124 s on 8 vCPUs (AMD EPYC).", "rev-vdW-DF2 single point of a molecule in VASP, after a rough start in RPBE (4 atoms): 41 s on 8 vCPUs (AMD EPYC).", "RPBE single point of a molecule in VASP, after a rough start in RPBE (4 atoms): 36 s on 8 vCPUs (Intel Xeon).", "HSE06-D3(BJ) single point of a molecule in VASP, after a rough start in RPBE (4 atoms): 40 s on 8 vCPUs (Intel Xeon)."]}